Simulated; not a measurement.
{"formula": "CoFeCl4", "space_group": "P-42c", "property": "band gap", "method": {"name": "HSE06, without phonons or spin–orbit coupling", "program": "dft", "known_error": "In our tests on 44 magnetic insulators of 3d metals, HSE06 missed the measured gap, mostly an edge of absorption, by 0.7 eV on average, and was usually too wide."}, "notes": ["The least direct gap is taken within one spin.", "Excitations within a partly filled d shell can absorb light far below this gap.", "The remaining notes are on the crystal's structure and ground state.", "r²SCAN+U+rVV10 can choose the wrong magnetic order, or give one to a crystal that really has none."], "structure": {"cell": {"a": 5.231, "c": 10.779}, "sites": [["Co", "2e", 0, 0, 0], ["Fe", "2b", 0.5, 0, 0.25], ["Cl", "8n", 0.2533, 0.2505, 0.6217]], "relaxed_in": "r²SCAN+U+rVV10 (U = 2.3 eV on Co and 2.5 eV on Fe)", "starting_structure": "a calculated one from the Alexandria database"}, "values": {"band_gap_eV": 3.39, "gap_type": "between opposite spins", "valence_top_at": "A", "conduction_bottom_at": "M", "least_direct_gap_eV": 3.64, "least_direct_gap_at": "M", "sizes_of_the_largest_moments_within_atomic_spheres_μB": {"Fe": 3.49, "Co": 2.59}}, "ground_state": {"method": "r²SCAN+U+rVV10", "program": "dft", "energy_above_hull_meV_per_atom": 84, "band_gap_eV": 2.56, "magnetic_order": "ferrimagnetic"}, "notes_on_the_results": {"notes": ["The valence top is in the minority spin, and the conduction bottom in the other.", "At their nearest, the two edges' k-points lie 0.29 Å⁻¹ apart."]}, "run_times": {"this_property": ["HSE06 single point with band energies (12 atoms, 32 k-points, bands at 1 k-point, spin-polarised): 66 s on 16 vCPUs (Intel Xeon)."]}}